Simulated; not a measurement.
{"formula": "NdCr4Al8", "space_group": "I4/mmm", "property": "surface energy and work function", "of": {"face": "(1 1 0)", "terminations": ["2 Cr, with 2 Al at 0.96 Å beneath it as cut", "2 Al, with 2 Al at 0.79 Å and NdCr2 at 2.25 Å beneath it as cut"]}, "method": {"name": "r²SCAN on a slab", "program": "our DFT code", "known_error": "In our r²SCAN tests on four faces of Fe and Ni, work functions were 0.25 to 1.0 eV too low, and Fe's mean surface energy matched measurement; other magnets' are untested."}, "notes": ["The slab was started in the crystal's magnetic order, and no other was tried at the face.", "The surface stress is rough: in our test on one face of a metal, it went from 0.8 to 1.9 N/m with the mesh and the thickness.", "The moments are sizes, for each element's outermost atoms, however deep those lie. Each is within a sphere whose radius is about 0.4 of its atom's shortest bond, so a change in that bond at the face changes the value by that alone.", "The cut breaks 29.8 Al–Al (2.72 to 3.24 Å), 23.9 Cr–Al (2.63 to 2.77 Å) and 6.0 Nd–Cr (3.47 Å) bonds per nm², for the two new faces together.", "The slab's two sides differ, so its energy and stress are their means, and any pair of numbers is in the order of the terminations.", "The slab is bare and stoichiometric. A learned potential (PET-OMat) chose its cut and starting positions, from which r²SCAN relaxed it, with its middle held. A reconstruction may have been missed, and no other thickness was tried.", "The remaining notes are on the crystal's structure and ground state.", "Nd is calculated as trivalent, with its 4f electrons held in the core, so their moment and levels are left out. Its PAW file is pslibrary's, regenerated with an added f projector that was set by agreement with VASP.", "r²SCAN puts the magnetic metals Cr, Fe and Co too low in energy beside many of their compounds, so one that has been made can seem unstable, most of all where that element is among its competing phases.", "r²SCAN can give a metal moments that are too large, or that the real one lacks, and can choose the wrong order."], "values": {"mean_surface_energy_J_per_m2": 1.74, "work_function_eV": [4.07, 4.49], "mean_tensile_surface_stress_averaged_over_directions_N_per_m": 1.1, "outer_atoms_move_out_from_slab_middle_A": [{"Cr": -0.11}, {"Al": -0.03}], "moment_within_spheres_of_topmost_atoms_μB": [{"Cr": 3.42}, {"Cr": 2.95}], "their_moment_within_spheres_in_the_crystal_μB": [{"Cr": 2.97}, {"Cr": 2.97}]}, "structure": {"cell": {"a": 9.092, "c": 5.212}, "sites": [["Nd", "2a", 0, 0, 0], ["Cr", "8f", 0.25, 0.25, 0.25], ["Al", "8i", 0.3505, 0, 0], ["Al", "8j", 0.2724, 0.5, 0]], "relaxed_in": "r²SCAN", "starting_structure": "a calculated one from the Materials Project", "slab": {"atoms": 52, "thickness_A": 12.9, "surface_cell": {"a": 5.21, "b": 12.86, "gamma": 90.0}}}, "ground_state": {"method": "r²SCAN", "program": "our DFT code", "energy_above_hull_meV_per_atom": 4, "magnetic_order_without_4f_moments": "antiferromagnetic"}, "notes_on_the_results": {"notes": ["Another cut of this face gives 1.7 J/m², as the mean of its two sides.", "Another cut of this face gives 1.76 J/m²."]}, "run_times": {"this_property": ["The learned potential PET-OMat, first guess at the structure, which DFT may not use (26 atoms): 8 s on 4 vCPUs (AMD EPYC).", "The learned potential PET-OMat, screening and relaxations of candidate slabs, 4 runs: from 46 s (at most 96 atoms, 1 face) to 3.5 min (at most 200 atoms, 6 faces) on 16 vCPUs (AMD EPYC), summing to 7.9 min.", "Our DFT code, r²SCAN relaxation in a fixed cell, 6 runs (spin-polarised, cell with vacuum): from 53 s (52 atoms, 21 k-points, 4 steps) to 4.7 min (78 atoms, 16 k-points, 6 steps) on 16 vCPUs (AMD EPYC), summing to 15 min.", "Our DFT code, r²SCAN single point, 9 runs (spin-polarised): from 68 s (26 atoms, 528 k-points) to 7.3 min (78 atoms, 36 k-points, cell with vacuum) on 16 vCPUs, summing to 25 min.", "Together these used 13 vCPU-hours.", "These runs were for 6 cuts of its faces together."]}}